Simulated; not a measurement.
{"formula": "CrPd8Au2", "space_group": "C2/m", "property": "relaxed structure and formation energy", "method": {"name": "r²SCAN", "program": "dft", "known_error": "On magnetic metals in our tests, it missed measured formation enthalpies by 0.08 eV per atom and volumes by 2% on average. Its competing phases and elements may have used any of our builds. Put on one zero, their energies agreed within 0.13 meV per atom in nine of ten, but about one magnetic run in fifty ended in another state."}, "notes": ["A learned potential took the relaxation's first steps, and DFT finished it. No distortion of lower symmetry was looked for, except any that an order of spins or orbitals brings, so the crystal may be unstable against one.", "The values with spin–orbit coupling rest on a further run, with no atom moved and the spins started along c. All the others leave it out.", "The hull is built from a list of measured and predicted phases of these elements, in the same method. Most of those were relaxed by a learned potential and then loosely by DFT, which in a few left the potential's cell as it was.", "In our tests the cohesive energies of 22 transition metals missed by 0.4 eV per atom on average, and a compound carries its elements' errors in proportion.", "The states at the Fermi level are averaged over about 0.1 eV.", "A label such as Pd1 counts that element's sites, in the structure's order.", "The formation energy is relative to antiferromagnetic bcc Cr, fcc Pd (ferromagnetic in r²SCAN, unlike the real metal; the moments lower that metal by about 10 meV per Pd atom) and fcc Au.", "Our list of phases has no other structure of this formula, so none was compared.", "r²SCAN puts the magnetic metals Cr, Fe and Co too low in energy beside many of their compounds, so one that has been made can seem unstable, most of all where that element is among its competing phases. In our tests, the formation energies of CoSb, Co₂P, Zr₂Co, HfCo₂, FeGe, FeSi and Cr₃Si lay about 0.1 to 0.2 eV per atom above measured ones, but those of Pt's alloys with Cr or Fe (CrPt₃, FePt, FePt₃ and Fe₃Pt) lay about as far below.", "r²SCAN can give a metal moments that are too large, or that the real one lacks, and can choose the wrong order."], "caution": "Some of these results are doubtful; see the notes after them.", "structure": {"cell": {"a": 14.181, "b": 3.947, "c": 6.248, "beta": 105.7}, "sites": [["Cr", "2a", 0, 0, 0], ["Pd", "4i", 0.0874, 0, 0.4444], ["Pd", "4i", 0.1785, 0, 0.9087], ["Pd", "4i", 0.3683, 0, 0.8272], ["Pd", "4i", 0.4555, 0, 0.2719], ["Au", "4i", 0.2737, 0, 0.3609]], "relaxed_in": "r²SCAN", "before_relaxation": {"source": "a calculated one from the Alexandria database", "space_group": "C2/m", "cell": {"a": 14.276, "b": 3.985, "c": 6.299, "beta": 105.7}, "sites": [["Cr", "2a", 0, 0, 0], ["Pd", "4i", 0.0873, 0, 0.4437], ["Pd", "4i", 0.1777, 0, 0.9088], ["Pd", "4i", 0.3687, 0, 0.8282], ["Pd", "4i", 0.4561, 0, 0.271], ["Au", "4i", 0.2739, 0, 0.3608]]}}, "values": {"formation_energy_eV_per_atom": -0.095, "energy_above_hull_meV_per_atom": 9, "cohesive_energy_eV_per_atom": 4.02, "band_gap_eV": 0.0, "states_at_fermi_level_per_eV_per_atom": 1.1, "unenhanced_sommerfeld_coefficient_mJ_per_K2_per_mol_of_atoms": 2.6, "density_g_per_cm3": 12.8, "volume_Å3_per_atom": 15.3, "magnetic_order": "ferromagnetic", "kind_of_order_is_decided_in_this_method": false, "net_moment_μB_per_formula_unit": 2.59, "formation_energy_with_spin_orbit_eV_per_atom": -0.099, "band_gap_with_spin_orbit_eV": 0.0, "states_at_fermi_level_with_spin_orbit_per_eV_per_atom": 1.12, "dimensions_of_bonding": 3, "is_polar": false, "nearest_neighbours_Å": {"Cr–Pd": 2.72, "Pd–Pd": 2.72, "Pd–Au": 2.78}, "neighbours": {"Cr": "12 Pd at 2.72 to 2.79 Å [cuboctahedron]", "Pd1": "1 Cr at 2.72 Å, 8 Pd at 2.73 to 2.84 Å and 3 Au (2 at 2.82 and 1 at 2.83 Å) [cuboctahedron]", "Pd2": "1 Cr at 2.74 Å, 8 Pd at 2.76 to 2.87 Å and 3 Au (1 at 2.78 and 2 at 2.79 Å) [cuboctahedron]", "Pd3": "7 Pd at 2.72 to 2.87 Å, 2 Cr at 2.73 Å and 3 Au (2 at 2.84 and 1 at 2.86 Å) [cuboctahedron]", "Pd4": "9 Pd at 2.72 to 2.83 Å, 1 Au at 2.78 Å and 2 Cr at 2.79 Å [cuboctahedron]", "Au": "10 Pd at 2.78 to 2.86 Å and 2 Au at 2.83 Å [cuboctahedron]"}, "shortest_distances_of_other_pairs_Å": {"Cr–Au": 3.93, "Cr–Cr": 3.95}, "lowest_mixture_of_other_formulas": [{"formula": "CrPd6Au", "space_group": "P4/mmm", "share_of_atoms": 0.727, "formation_energy_eV_per_atom": -0.115, "structure_is_from": "Alexandria"}, {"formula": "Pd3Au", "space_group": "Pm-3m", "share_of_atoms": 0.182, "formation_energy_eV_per_atom": -0.055, "structure_is_from": "the Materials Project"}, {"formula": "PdAu", "space_group": "I4_1/amd", "share_of_atoms": 0.091, "formation_energy_eV_per_atom": -0.111, "structure_is_from": "our own calculations"}], "energy_above_that_mixture_meV_per_atom": 9}, "notes_on_the_results": {"notes": ["The relaxed crystal is itself among the listed phases, one from Alexandria.", "The magnetic order is undecided, since the lowest states are too close to rank with confidence."]}, "run_times": {"relaxation_and_ground_state": ["The learned potential PET-OMat, first guess at the structure, which DFT may not use (11 atoms): 8 s on 4 vCPUs (AMD EPYC).", "r²SCAN single point (11 atoms, 72 k-points, spin-polarised): 27 s on 4 vCPUs (AMD EPYC).", "r²SCAN single point, 15 runs (spin-polarised): from 14 s (11 atoms, 288 k-points, light settings) to 4.1 min (44 atoms, 96 k-points, light settings) on 16 vCPUs (AMD EPYC), summing to 12 min.", "r²SCAN relaxation, 2 runs (spin-polarised): 25 s (11 atoms, 225 k-points, 5 steps) and 61 s (22 atoms, 5×5×5 k-mesh, 4 steps) on 16 vCPUs (AMD EPYC).", "r²SCAN single point with band energies (11 atoms, 640 k-points, bands at 383 k-points, spin-polarised): 81 s on 16 vCPUs (AMD EPYC).", "r²SCAN single point with density of states (11 atoms, 135 k-points, 1,080-point k-mesh for the density of states, spin-polarised): 19 s on 16 vCPUs (AMD EPYC).", "r²SCAN+SOC single point with density of states (11 atoms, 135 k-points, 1,080-point k-mesh for the density of states): 87 s on 16 vCPUs (AMD EPYC).", "Together these used 4.5 vCPU-hours."]}}